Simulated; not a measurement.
{"formula": "Pd2GaSb", "space_group": "P2_1/c", "property": "Mössbauer parameters", "of": {"nucleus": "121Sb"}, "method": {"name": "r²SCAN", "program": "dft", "known_error": "In our tests its isomer shifts missed 16 measured ones by 0.5 mm/s on average, and its quadrupole couplings missed 83 measured ones of various elements, three of them Sb's, by 10% in the median."}, "notes": ["The parameters are for atoms at rest. Velocities are for the γ ray of 37.13 keV. The coupling is eQVzz, for the ground level's tabulated quadrupole moment Q of −543 mb (Stone, IAEA, INDC(NDS)-0833, 2021).", "The isomer shift is against InSb, from the density at the nucleus by a straight line that is fitted to the measured shifts of 16 sites. In our tests that line put InSb itself at +0.47 mm/s, and not at zero. How well it ranks similar crystals hasn't been tested.", "Spin–orbit coupling is left out, which can move the gradients at and beside Sb. In our tests it moved some heavy elements' by next to nothing, and Bi's in Bi₂Se₃ by over half."], "structure": {"cell": {"a": 7.2, "b": 6.573, "c": 6.05, "beta": 90.18}, "sites": [["Pd", "4e", 0.1028, 0.1919, 0.4972], ["Pd", "4e", 0.3488, 0.7028, 0.0085], ["Ga", "4e", 0.1173, 0.5638, 0.309], ["Sb", "4e", 0.3672, 0.0851, 0.1988]], "relaxed_in": "r²SCAN", "starting_structure": "a calculated one from the Alexandria database"}, "values": {"sites": {"Sb": {"isomer_shift_mm_per_s": -0.65, "quadrupole_coupling_mm_per_s": 4.21, "Vzz_1e21_V_per_m2": -9.59, "asymmetry": 0.5, "Vzz_axis": "at 13° to its shortest bond (to Pd)"}}}, "ground_state": {"method": "r²SCAN", "program": "dft", "energy_above_hull_meV_per_atom": 33, "magnetic_order": "none"}, "notes_on_the_results": {"notes": ["By Löwdin's projections, Sb's valence shell holds 1.65 s and 3.22 p electrons, of which the p orbital along the axis of Vzz holds 1.14 electrons, and the two across it 1.04 each on average. These counts move charge from anions to cations, so they compare only between sites with like neighbours, and to about 0.03 electron. In our tests an imbalance of under 0.2 electron followed the gradient poorly. In a few test crystals an s electron was worth about −19 mm/s of shift, and a p electron +1."]}, "run_times": {"this_property": ["r²SCAN single point with electric field gradients, 2 runs (16 atoms): 19 s (300 k-points) and 56 s (672 k-points) on 16 vCPUs.", "r²SCAN single point (16 atoms, 300 k-points): 28 s on 16 vCPUs (AMD EPYC).", "Together these used 27 vCPU-minutes."]}}